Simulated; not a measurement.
{"formula": "Ca2AgGe", "space_group": "P4/mmm", "property": "electric field gradients and quadrupole couplings", "method": {"name": "r²SCAN", "program": "dft", "known_error": "In our tests on 74 crystals, 83 quadrupole couplings of various elements lay typically 10% from the measured ones, and within 25% four times in five, though small ones can be far off."}, "notes": ["The gradients are for atoms at rest. Vzz is the tensor's principal value of largest size. A coupling is the size of eQVzz/h, for the isotope's tabulated quadrupole moment Q (Stone, IAEA, INDC(NDS)-0833, 2021)."], "caution": "Some of these results are doubtful; see the notes after them.", "structure": {"cell": {"a": 5.247, "c": 3.491}, "sites": [["Ca", "2e", 0, 0.5, 0.5], ["Ag", "1a", 0, 0, 0], ["Ge", "1c", 0.5, 0.5, 0]], "relaxed_in": "r²SCAN", "starting_structure": "a calculated one from the Alexandria database"}, "values": {"sites": {"Ca": {"Vzz_1e21_V_per_m2": -1.31, "asymmetry": 0.08, "Vzz_axis": "at right angles to c", "isotope": "43Ca", "quadrupole_coupling_size_MHz": 1.3, "highest_NQR_line_MHz": 0.277}, "Ag": {"Vzz_1e21_V_per_m2": -5.19, "asymmetry": 0.0}, "Ge": {"Vzz_1e21_V_per_m2": 10.7, "asymmetry": 0.0, "isotope": "73Ge", "quadrupole_coupling_size_MHz": 50.9, "highest_NQR_line_MHz": 8.48}}}, "ground_state": {"method": "r²SCAN", "program": "dft", "energy_above_hull_meV_per_atom": 76, "magnetic_order": "none"}, "notes_on_the_results": {"notes": ["Among the atoms of Ca, Vzz lies along 2 different directions.", "At Ag and Ge, a coarser mesh of k-points may change the gradient by up to a quarter, or by 0.04 × 10²¹ V/m² where it is small.", "The remaining notes are on the crystal's structure and ground state.", "Another structure of this formula, one from the Materials Project in space group Fm-3m, lies 29 meV per atom below the crystal."]}, "run_times": {"this_property": ["r²SCAN single point with electric field gradients (4 atoms, 10,350 k-points): 23 s on 16 vCPUs (Intel Xeon).", "r²SCAN single point with electric field gradients (4 atoms, 3,872 k-points): 27 s on 4 vCPUs (Intel Xeon).", "Together these used 7.9 vCPU-minutes."]}}